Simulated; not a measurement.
{"formula": "Na3Ca2USe6", "space_group": "C2/m", "property": "band gap", "method": {"name": "HSE06, without phonons or spin–orbit coupling", "program": "dft", "known_error": "We have no test on such magnets, and in our tests on four magnetic dioxides of actinides HSE06 missed the measured gap by 0.3 eV on average."}, "notes": ["Whether the gap is direct is judged in the zone of the magnetic cell, which is twice as large as the crystal's primitive cell and folds its bands.", "Spin–orbit coupling, which is left out, splits a partly filled f shell, and may change this gap markedly.", "The remaining notes are on the crystal's structure and ground state.", "A partly filled 5f shell has several states in r²SCAN, and a calculation can end in one that is up to 0.1 eV per atom above the lowest, with another gap and another ranking of the magnetic orders.", "The ground state's moments on uranium are the spins alone, without the orbital moments that spin–orbit coupling brings. The real moments on uranium, and their order, may be quite different, or they may vanish.", "r²SCAN puts the filled 5f levels of uranium too high and the empty ones too low, so the real gap may be much wider than r²SCAN's.", "r²SCAN+rVV10 can choose the wrong magnetic order, or give one to a crystal that really has none."], "caution": "The crystal's structure or ground state is in some doubt; see the notes after the results.", "values": {"band_gap_eV": 2.35, "gap_type": "indirect", "least_direct_gap_eV": 2.41, "band_gap_with_spin_orbit_eV": null}, "structure": {"cell": {"a": 7.2, "b": 12.471, "c": 7.23, "beta": 109.48}, "sites": [["Na", "2a", 0, 0, 0], ["Na", "4g", 0, 0.3306, 0], ["Ca", "4h", 0, 0.1665, 0.5], ["U", "2d", 0, 0.5, 0.5], ["Se", "4i", 0.2629, 0, 0.7313], ["Se", "8j", 0.2358, 0.3421, 0.7342]], "relaxed_in": "r²SCAN+rVV10", "starting_structure": "a calculated one from the Alexandria database"}, "ground_state": {"method": "r²SCAN+rVV10", "program": "dft", "energy_above_hull_meV_per_atom": 0, "band_gap_eV": 1.43, "band_gap_with_spin_orbit_eV": 1.21, "magnetic_order": "antiferromagnetic"}, "notes_on_the_results": {"notes": ["HSE06 with spin–orbit coupling isn't set up here for magnets. The change that the coupling makes in r²SCAN+rVV10 would leave a gap of 2.13 eV, but what it does to this partly filled shell there needn't hold in HSE06.", "The remaining notes are on the crystal's structure and ground state.", "The ground state's band edges weren't searched for again with spin–orbit coupling, so its gap with that may be too wide."]}, "run_times": {"this_property": ["HSE06 single point with band energies (24 atoms, 18 k-points, bands at 9 k-points, spin-polarised): 20 min on 32 vCPUs (Intel Xeon).", "PBEsol+U single point, 2 runs (24 atoms, 4 k-points, spin-polarised): 27 to 53 s each on 4 vCPUs (Intel Xeon).", "PBEsol+U single point (24 atoms, 4 k-points, spin-polarised): 93 s on 16 vCPUs (Intel Xeon).", "PBEsol+U search for the lowest filling of the orbitals (24 atoms, 4 k-points, spin-polarised, light settings): 1.8 min on 4 vCPUs (Intel Xeon).", "HSE06 single point with band energies, with its SCF unconverged, 2 runs (24 atoms, 18 k-points, bands at 9 k-points, spin-polarised): 8.1 to 11 min each on 32 vCPUs (Intel Xeon).", "Together these used 21 vCPU-hours."]}}